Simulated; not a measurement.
{"formula": "Ba2Pd6BiSb", "space_group": "C2/m", "property": "electric field gradients and quadrupole couplings", "method": {"name": "r²SCAN+rVV10", "program": "our DFT code", "known_error": "In our tests on 74 crystals, 83 quadrupole couplings of various elements lay typically 10% from the measured ones, and within 25% four times in five, though small ones can be far off."}, "notes": ["The gradients are for atoms at rest. Vzz is the tensor's principal value of largest size. A coupling is the size of eQVzz/h, for the isotope's tabulated quadrupole moment Q (Stone, IAEA, INDC(NDS)-0833, 2021, and for Bi arXiv:2503.19488). A site's number counts its element's sites in the structure's order. The gradients are calculated with harder PAW data than usual, which can change the gradients at elements other than Bi by about a tenth.", "Spin–orbit coupling is left out, which can move the gradients at and beside Bi and Sb. In our tests it moved some heavy elements' by next to nothing, and Bi's in Bi₂Se₃ by over half."], "caution": "Some of these results are doubtful; see the notes after them.", "values": {"sites": {"Ba": {"Vzz_1e21_V_per_m2": 4.38, "asymmetry": 0.52, "isotope": "137Ba", "quadrupole_coupling_size_MHz": 25.0, "highest_NQR_line_MHz": 13.0}, "Pd1": {"Vzz_1e21_V_per_m2": -7.61, "asymmetry": 0.51, "isotope": "105Pd", "quadrupole_coupling_size_MHz": 121, "highest_NQR_line_MHz": 34.9}, "Pd2": {"Vzz_1e21_V_per_m2": -5.7, "asymmetry": 0.26, "isotope": "105Pd", "quadrupole_coupling_size_MHz": 91.0, "highest_NQR_line_MHz": 26.9}, "Bi": {"Vzz_1e21_V_per_m2": 27.4, "asymmetry": 0.48, "Vzz_axis": "at 84° to its shortest bond (to Pd)", "isotope": "209Bi", "quadrupole_coupling_size_MHz": 280, "highest_NQR_line_MHz": 45.8}, "Sb": {"Vzz_1e21_V_per_m2": 11.8, "asymmetry": 0.09, "isotope": "121Sb", "quadrupole_coupling_size_MHz": 155, "highest_NQR_line_MHz": 46.5}}}, "structure": {"cell": {"a": 12.771, "b": 5.706, "c": 8.873, "beta": 131.93}, "sites": [["Ba", "4i", 0.2481, 0, 0.7865], ["Pd", "4i", 0.2516, 0, 0.4003], ["Pd", "8j", 0.0206, 0.2512, 0.2752], ["Bi", "2a", 0, 0, 0], ["Sb", "2d", 0, 0.5, 0.5]], "relaxed_in": "r²SCAN+rVV10", "starting_structure": "a calculated one from the Alexandria database"}, "ground_state": {"method": "r²SCAN+rVV10", "program": "our DFT code", "energy_above_hull_meV_per_atom": 55, "magnetic_order": "none"}, "notes_on_the_results": {"notes": ["By Löwdin's projections, Bi's p orbital along the axis of Vzz holds 1.14 electrons, and the two across it 1.21 each on average. These counts move charge from anions to cations, so they compare only between sites with like neighbours, and to about 0.03 electron. In our tests an imbalance of under 0.2 electron followed the gradient poorly.", "The gradient at Pd1 and Pd2 is what is left of large parts that cancel. In our repeats of gradients over 0.3 × 10²¹ V/m² that passed our other checks, our DFT code's and VASP's sizes differed by over a quarter at 3 of 36 sites of Pd and 12 of 55 of Pt.", "At Ba, Pd1, Pd2 and Sb, a coarser mesh of k-points may change the gradient by up to a quarter, or by 0.04 × 10²¹ V/m² where it is small."]}, "run_times": {"this_property": ["Our DFT code, r²SCAN+rVV10 single point with electric field gradients, 2 runs (10 atoms, 800 eV cutoff): 99 s (864 k-points) and 2.2 min (1,792 k-points) on 16 vCPUs (AMD EPYC).", "Our DFT code, r²SCAN+rVV10 single point (10 atoms, 384 k-points): 26 s on 16 vCPUs (AMD EPYC).", "Together these used 69 vCPU-minutes."]}}